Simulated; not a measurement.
{"formula": "Pb3Y2Sn3S12", "space_group": "Pmc2_1", "property": "relaxed structure and formation energy", "method": {"name": "r²SCAN", "program": "dft", "known_error": "On compounds other than oxides and halides in our tests, it missed measured formation enthalpies by 0.06 eV per atom and volumes by 1.6% on average. Its competing phases and elements may have used any of our builds. Put on one zero, their energies agreed within 0.13 meV per atom in nine of ten, but about one magnetic run in fifty ended in another state."}, "notes": ["A learned potential took the relaxation's first steps, and DFT finished it. No distortion of lower symmetry was looked for, except any that an order of spins or orbitals brings, so the crystal may be unstable against one.", "The values with spin–orbit coupling rest on a further run, with no atom moved. All the others leave it out. In our tests on four compounds of Pb, formation energies lay 0.12 eV per atom below measured enthalpies on average without the coupling, and 0.03 below with it.", "The hull is built from a list of measured and predicted phases of these elements, in the same method. Most of those were relaxed by a learned potential and then loosely by DFT, which in a few left the potential's cell as it was.", "In our tests the cohesive energies of 22 transition metals missed by 0.4 eV per atom on average, and a compound carries its elements' errors in proportion.", "Without spin–orbit coupling, which lowers free atoms of Tl, Pb, Bi and Po, the cohesive energy is too high.", "A label such as Pb1 counts that element's sites, in the structure's order.", "The formation energy is relative to fcc Pb, hcp Y (ferromagnetic in r²SCAN, unlike the real metal; the moments lower that metal by about 40 meV per Y atom), grey Sn and orthorhombic S₈.", "Our list of phases has no other structure of this formula, so none was compared."], "caution": "Some of these results are doubtful; see the notes after them.", "structure": {"cell": {"a": 3.919, "b": 20.379, "c": 11.619}, "sites": [["Pb", "2a", 0, 0.0845, 0], ["Pb", "2a", 0, 0.2619, 0.193], ["Pb", "2a", 0, 0.3774, 0.5597], ["Y", "2a", 0, 0.1066, 0.6182], ["Y", "2a", 0, 0.4119, 0.934], ["Sn", "2b", 0.5, 0.0901, 0.3113], ["Sn", "2b", 0.5, 0.2496, 0.7924], ["Sn", "2b", 0.5, 0.429, 0.2821], ["S", "2a", 0, 0.0191, 0.2279], ["S", "2a", 0, 0.1598, 0.3923], ["S", "2a", 0, 0.2436, 0.6412], ["S", "2a", 0, 0.2607, 0.9361], ["S", "2a", 0, 0.495, 0.2269], ["S", "2b", 0.5, 0.0324, 0.5041], ["S", "2b", 0.5, 0.1254, 0.7841], ["S", "2b", 0.5, 0.1586, 0.1303], ["S", "2b", 0.5, 0.3254, 0.3875], ["S", "2b", 0.5, 0.3628, 0.0951], ["S", "2b", 0.5, 0.3724, 0.771], ["S", "2b", 0.5, 0.4907, 0.4713]], "relaxed_in": "r²SCAN", "before_relaxation": {"source": "a calculated one from the Materials Project", "space_group": "Pmc2_1", "cell": {"a": 3.942, "b": 20.439, "c": 11.672}, "sites": [["Pb", "2a", 0, 0.086, 0], ["Pb", "2a", 0, 0.258, 0.2074], ["Pb", "2a", 0, 0.3777, 0.5736], ["Y", "2a", 0, 0.105, 0.6284], ["Y", "2a", 0, 0.4118, 0.9507], ["Sn", "2b", 0.5, 0.0884, 0.3221], ["Sn", "2b", 0.5, 0.2497, 0.8037], ["Sn", "2b", 0.5, 0.4252, 0.296], ["S", "2a", 0, 0.0174, 0.2416], ["S", "2a", 0, 0.1588, 0.4048], ["S", "2a", 0, 0.2426, 0.6523], ["S", "2a", 0, 0.258, 0.9484], ["S", "2a", 0, 0.4912, 0.2393], ["S", "2b", 0.5, 0.0311, 0.5167], ["S", "2b", 0.5, 0.1242, 0.7935], ["S", "2b", 0.5, 0.1574, 0.1404], ["S", "2b", 0.5, 0.3227, 0.4047], ["S", "2b", 0.5, 0.3597, 0.107], ["S", "2b", 0.5, 0.3735, 0.7875], ["S", "2b", 0.5, 0.4904, 0.4852]]}}, "values": {"formation_energy_eV_per_atom": -1.025, "energy_above_hull_meV_per_atom": 7, "cohesive_energy_eV_per_atom": 4.12, "band_gap_eV": 0.99, "gap_is_direct": true, "least_direct_gap_eV": 0.99, "density_g_per_cm3": 5.51, "volume_Å3_per_atom": 23.2, "magnetic_order": "none", "formation_energy_with_spin_orbit_eV_per_atom": -0.982, "band_gap_with_spin_orbit_eV": 0.97, "least_direct_gap_with_spin_orbit_eV": 0.97, "dimensions_of_bonding": 3, "is_polar": true, "nearest_neighbours_Å": {"Sn–S": 2.44, "Y–S": 2.78, "Pb–S": 2.89}, "neighbours": {"Pb1": "7 S at 2.90 to 3.29 Å [1 more S at 3.67 Å]", "Pb2 and Pb3": "8 S at 2.89 to 3.26 Å", "Y1": "7 S at 2.78 to 2.86 Å", "Y2": "8 S at 2.82 to 3.08 Å [1 more S at 3.80 Å]", "Sn1 and Sn2": "6 S at 2.52 to 2.63 Å [SnS₆ octahedron, angles 83 to 99°]", "Sn3": "5 S at 2.44 to 2.56 Å [SnS₅ trigonal bipyramid]", "S1, S2, S3 and S4": "2 Sn at 2.58 to 2.63 Å, 1 Y at 2.80 to 3.08 Å and 1 Pb at 2.89 to 3.11 Å", "S5": "2 Sn at 2.46 Å (105° apart), 1 Y at 3.06 Å and 1 Pb at 3.25 Å", "S6, S7, S10, S11 and S12": "1 Sn at 2.52 to 2.56 Å, 2 Y at 2.78 to 2.89 Å and 2 Pb at 3.06 to 3.29 Å", "S8 and S9": "1 Sn at 2.44 to 2.52 Å and 4 Pb at 2.90 to 3.26 Å"}, "shortest_distances_of_other_pairs_Å": {"Pb–Sn": 3.92, "Pb–Pb": 3.92, "Y–Y": 3.92, "Sn–Sn": 3.92}, "lowest_mixture_of_other_formulas": [{"formula": "PbSnS3", "space_group": "Pnma", "share_of_atoms": 0.75, "formation_energy_eV_per_atom": -0.572, "structure_is_from": "the Materials Project"}, {"formula": "Y2S3", "space_group": "Ia-3", "share_of_atoms": 0.25, "formation_energy_eV_per_atom": -2.408, "structure_is_by_analogy": true}], "energy_above_that_mixture_meV_per_atom": 7}, "measured": ["Measured: density 5.6622 g/cm³ (orthorhombic, calculated from X-ray cell)."], "notes_on_the_results": {"notes": ["Through its 7 S, Pb1 shares faces with 2 Pb and 1 Y, edges with 1 Pb, 1 Y and 2 Sn, and corners with 2 Pb, 4 Y and 4 Sn. Through its 8 S, Pb2 shares faces with 2 Pb and 1 Y, edges with 2 Pb and 4 Sn, and corners with 4 Pb, 3 Y and 2 Sn. Through its 8 S, Pb3 shares faces with 2 Pb and 1 Y, edges with 1 Pb, 1 Y and 4 Sn, and corners with 2 Pb, 5 Y and 2 Sn. Through its 7 S, Y1 shares a face with 1 Pb, edges with 1 Pb, 2 Y and 4 Sn, and corners with 6 Pb and 2 Sn. Through its 8 S, Y2 shares faces with 2 Pb and 2 Y, edges with 1 Pb and 4 Sn, and corners with 6 Pb and 2 Sn. Through its 6 S, Sn1 shares edges with 4 Pb, 2 Y and 2 Sn, and corners with 2 Pb and 2 Y. Through its 6 S, Sn2 shares edges with 2 Pb, 4 Y and 2 Sn, and corners with 4 Pb. Through its 5 S, Sn3 shares edges with 4 Pb and 2 Y, and corners with 2 Pb, 2 Y and 2 Sn (Sn–S–Sn 105°).", "The Y₂S₃ in the mixture lies 9 meV per atom below a measured form, which is in space group P2_1/m (COD 4030479).", "The relaxed crystal is itself among the listed phases, one from the Materials Project, and the Materials Project or the COD lists a sample in its space group.", "No moments survive from a start with parallel spins.", "The band gap is direct, at Γ. The valence bands are as high at the zone-boundary point k = (0, 0.5, 0), to within 0.01 eV. Here k is in the reciprocal axes of the conventional cell.", "Spin–orbit coupling narrows the gap in r²SCAN little, if at all. In our tests on such compounds of Pb, Bi or Po, that gap was typically 20 to 30% narrower than HSE06's, which may itself be too wide."]}, "run_times": {"relaxation_and_ground_state": ["The learned potential PET-MAD, first guess at the structure, which DFT may not use (40 atoms): 16 s on 4 vCPUs (AMD EPYC).", "r²SCAN single point, 2 runs (40 atoms): 12 s (10 k-points, spin-polarised) and 33 s (64 k-points) on 16 vCPUs (AMD EPYC).", "r²SCAN single point (40 atoms, 16 k-points): 38 s on 4 vCPUs (AMD EPYC).", "r²SCAN relaxation, 3 runs (40 atoms): from 31 s (40 k-points, 2 steps) to 41 s (10 k-points, 9 steps) on 16 vCPUs (AMD EPYC), summing to 1.8 min.", "r²SCAN single point with band energies, 2 runs (40 atoms, 24 k-points): 23 s (bands at 8 k-points) and 64 s (bands at 48 k-points) on 16 vCPUs (AMD EPYC).", "r²SCAN+SOC single point with band energies (40 atoms, 16 k-points, bands at 13 k-points): 90 s on 16 vCPUs (AMD EPYC).", "Together these used 92 vCPU-minutes."]}}